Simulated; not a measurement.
{"formula": "C10H17N3PbS2", "space_group": "P-1", "property": "electric field gradients and quadrupole couplings", "method": {"name": "r²SCAN+rVV10", "program": "dft", "known_error": "In our tests on 74 crystals, 83 quadrupole couplings of various elements lay typically 10% from the measured ones, and within 25% four times in five, though small ones can be far off."}, "notes": ["The gradients are for atoms at rest. Vzz is the tensor's principal value of largest size. A coupling is the size of eQVzz/h, for the isotope's tabulated quadrupole moment Q (Stone, IAEA, INDC(NDS)-0833, 2021). A site's number counts its element's sites in the structure's order.", "Spin–orbit coupling is left out, which can move the gradients at and beside Pb. In our tests it moved some heavy elements' by next to nothing, and Bi's in Bi₂Se₃ by over half.", "We haven't compared a gradient at Pb with measurement, so the known error doesn't cover it.", "Our tests had no ²H, and no ¹⁴N in a molecule. Where water or a CH₃, NH₃ or NH₄ group turns, a measured coupling is an average, and can be far smaller.", "The remaining notes are on the crystal's structure and ground state.", "The gap in r²SCAN+rVV10 is typically 20 to 30% too narrow, by our tests.", "With spin–orbit coupling a gap in r²SCAN+rVV10 is usually too narrow, so it needn't be nearer the real one than the gap without."], "caution": "Some of these results are doubtful; see the notes after them.", "values": {"sites": {"N1": {"Vzz_1e21_V_per_m2": -7.67, "asymmetry": 0.35, "Vzz_axis": "at 70° to the line to its nearest atom, an H", "isotope": "14N", "quadrupole_coupling_size_MHz": 3.79, "highest_NQR_line_MHz": 3.17}, "N2": {"Vzz_1e21_V_per_m2": -8.29, "asymmetry": 0.15, "Vzz_axis": "at 71° to the line to its nearest atom, an H", "isotope": "14N", "quadrupole_coupling_size_MHz": 4.1, "highest_NQR_line_MHz": 3.23}, "N3": {"Vzz_1e21_V_per_m2": -7.48, "asymmetry": 0.35, "Vzz_axis": "at 72° to the line to its nearest atom, an H", "isotope": "14N", "quadrupole_coupling_size_MHz": 3.69, "highest_NQR_line_MHz": 3.09}, "H1": {"Vzz_1e21_V_per_m2": 2.66, "asymmetry": 0.04, "isotope": "2H", "quadrupole_coupling_size_MHz": 0.184, "highest_NQR_line_MHz": 0.14}, "H2": {"Vzz_1e21_V_per_m2": 3.25, "asymmetry": 0.13, "isotope": "2H", "quadrupole_coupling_size_MHz": 0.225, "highest_NQR_line_MHz": 0.176}, "H3": {"Vzz_1e21_V_per_m2": 2.68, "asymmetry": 0.04, "isotope": "2H", "quadrupole_coupling_size_MHz": 0.185, "highest_NQR_line_MHz": 0.141}, "H4": {"Vzz_1e21_V_per_m2": 2.83, "asymmetry": 0.06, "isotope": "2H", "quadrupole_coupling_size_MHz": 0.195, "highest_NQR_line_MHz": 0.149}, "H5": {"Vzz_1e21_V_per_m2": 3.39, "asymmetry": 0.15, "isotope": "2H", "quadrupole_coupling_size_MHz": 0.234, "highest_NQR_line_MHz": 0.184}, "H6": {"Vzz_1e21_V_per_m2": 3.56, "asymmetry": 0.12, "isotope": "2H", "quadrupole_coupling_size_MHz": 0.246, "highest_NQR_line_MHz": 0.192}, "H7": {"Vzz_1e21_V_per_m2": 2.53, "asymmetry": 0.05, "isotope": "2H", "quadrupole_coupling_size_MHz": 0.175, "highest_NQR_line_MHz": 0.134}, "H8": {"Vzz_1e21_V_per_m2": 2.9, "asymmetry": 0.05, "isotope": "2H", "quadrupole_coupling_size_MHz": 0.2, "highest_NQR_line_MHz": 0.153}, "H9": {"Vzz_1e21_V_per_m2": 2.62, "asymmetry": 0.04, "isotope": "2H", "quadrupole_coupling_size_MHz": 0.181, "highest_NQR_line_MHz": 0.138}, "H10": {"Vzz_1e21_V_per_m2": 2.66, "asymmetry": 0.05, "isotope": "2H", "quadrupole_coupling_size_MHz": 0.184, "highest_NQR_line_MHz": 0.14}, "H11": {"Vzz_1e21_V_per_m2": 2.58, "asymmetry": 0.05, "isotope": "2H", "quadrupole_coupling_size_MHz": 0.178, "highest_NQR_line_MHz": 0.136}, "H12": {"Vzz_1e21_V_per_m2": 2.91, "asymmetry": 0.06, "isotope": "2H", "quadrupole_coupling_size_MHz": 0.201, "highest_NQR_line_MHz": 0.154}, "H13": {"Vzz_1e21_V_per_m2": 3.65, "asymmetry": 0.12, "isotope": "2H", "quadrupole_coupling_size_MHz": 0.252, "highest_NQR_line_MHz": 0.197}, "H14": {"Vzz_1e21_V_per_m2": 2.81, "asymmetry": 0.05, "isotope": "2H", "quadrupole_coupling_size_MHz": 0.194, "highest_NQR_line_MHz": 0.148}, "H15": {"Vzz_1e21_V_per_m2": 3.12, "asymmetry": 0.13, "isotope": "2H", "quadrupole_coupling_size_MHz": 0.216, "highest_NQR_line_MHz": 0.169}, "H16": {"Vzz_1e21_V_per_m2": 2.61, "asymmetry": 0.04, "isotope": "2H", "quadrupole_coupling_size_MHz": 0.181, "highest_NQR_line_MHz": 0.138}, "H17": {"Vzz_1e21_V_per_m2": 2.69, "asymmetry": 0.04, "isotope": "2H", "quadrupole_coupling_size_MHz": 0.186, "highest_NQR_line_MHz": 0.141}, "Pb": {"Vzz_1e21_V_per_m2": 8.47, "asymmetry": 0.91}, "C1": {"Vzz_1e21_V_per_m2": 2.27, "asymmetry": 0.37}, "C2": {"Vzz_1e21_V_per_m2": -2.28, "asymmetry": 0.76}, "C3": {"Vzz_1e21_V_per_m2": 2.42, "asymmetry": 0.22}, "C4": {"Vzz_1e21_V_per_m2": 2.43, "asymmetry": 0.23}, "C5": {"Vzz_1e21_V_per_m2": 2.56, "asymmetry": 0.23}, "C6": {"Vzz_1e21_V_per_m2": 2.7, "asymmetry": 0.24}, "C7": {"Vzz_1e21_V_per_m2": 2.34, "asymmetry": 0.34}, "C8": {"Vzz_1e21_V_per_m2": 2.46, "asymmetry": 0.21}, "C9": {"Vzz_1e21_V_per_m2": -2.26, "asymmetry": 0.75}, "C10": {"Vzz_1e21_V_per_m2": 2.38, "asymmetry": 0.24}, "S1": {"Vzz_1e21_V_per_m2": 19.5, "asymmetry": 0.46, "isotope": "33S", "quadrupole_coupling_size_MHz": 32.8, "highest_NQR_line_MHz": 17.0}, "S2": {"Vzz_1e21_V_per_m2": 19.4, "asymmetry": 0.43, "isotope": "33S", "quadrupole_coupling_size_MHz": 32.5, "highest_NQR_line_MHz": 16.8}}}, "structure": {"cell": {"a": 7.243, "b": 10.123, "c": 10.185, "alpha": 59.26, "beta": 88.19, "gamma": 85.33}, "sites": [["N", "2i", 0.0686, 0.1144, 0.1752], ["N", "2i", 0.2247, 0.3756, 0.163], ["N", "2i", 0.4196, 0.3087, 0.4342], ["H", "2i", 0.0239, 0.2725, 0.9362], ["H", "2i", 0.0582, 0.927, 0.7856], ["H", "2i", 0.083, 0.6753, 0.937], ["H", "2i", 0.101, 0.2248, 0.6729], ["H", "2i", 0.1021, 0.4185, 0.1838], ["H", "2i", 0.1427, 0.0428, 0.1475], ["H", "2i", 0.1896, 0.4781, 0.9222], ["H", "2i", 0.1981, 0.4213, 0.7243], ["H", "2i", 0.3357, 0.306, 0.0156], ["H", "2i", 0.254, 0.5161, 0.3246], ["H", "2i", 0.3629, 0.5828, 0.0599], ["H", "2i", 0.2947, 0.792, 0.0686], ["H", "2i", 0.3814, 0.3005, 0.5346], ["H", "2i", 0.3774, 0.853, 0.262], ["H", "2i", 0.4418, 0.7246, 0.5585], ["H", "2i", 0.5047, 0.4072, 0.1463], ["H", "2i", 0.4931, 0.5412, 0.2963], ["Pb", "2i", 0.2481, 0.1092, 0.3991], ["C", "2i", 0.0436, 0.2711, 0.0432], ["C", "2i", 0.0558, 0.6139, 0.5308], ["C", "2i", 0.0553, 0.3453, 0.5968], ["C", "2i", 0.1108, 0.4565, 0.6254], ["C", "2i", 0.2067, 0.3638, 0.0267], ["C", "2i", 0.3765, 0.4647, 0.1584], ["C", "2i", 0.3852, 0.4668, 0.3059], ["C", "2i", 0.3853, 0.8836, 0.0376], ["C", "2i", 0.4522, 0.9633, 0.8875], ["C", "2i", 0.4326, 0.9181, 0.1473], ["S", "2i", 0.1179, 0.7494, 0.5777], ["S", "2i", 0.3964, 0.9097, 0.7552]], "relaxed_in": "r²SCAN+rVV10", "starting_structure": "a measured one from the Crystallography Open Database"}, "ground_state": {"method": "r²SCAN+rVV10", "program": "dft", "energy_above_hull_meV_per_atom": 140, "magnetic_order": "none"}, "notes_on_the_results": {"notes": ["By Löwdin's projections, N1's p orbital along the axis of Vzz holds 1.67 electrons, and the two across it 1.26 each on average; N2's p orbital along the axis of Vzz holds 1.61 electrons, and the two across it 1.21 each on average; N3's p orbital along the axis of Vzz holds 1.66 electrons, and the two across it 1.27 each on average. These counts move charge from anions to cations, so they compare only between sites with like neighbours, and to about 0.03 electron. In our tests such counts followed large changes of a gradient, but not always those of about 10%.", "Where the asymmetry is near 1, Vzz's sign and axis say little.", "The remaining notes are on the crystal's structure and ground state.", "Its volume ends 5% smaller than in the measured structure from which it began. The calculation leaves out thermal and zero-point expansion."]}, "run_times": {"this_property": ["r²SCAN+rVV10 single point with electric field gradients (66 atoms, 72 k-points): 26 s on 16 vCPUs (AMD EPYC).", "r²SCAN+rVV10 single point (66 atoms, 72 k-points): 44 s on 16 vCPUs (AMD EPYC).", "Together these used 19 vCPU-minutes."]}}